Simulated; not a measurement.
{"material": "amorphous SiO₂/largely crystalline HfO₂ with an oxide layer of 75% Dy and 25% Sr", "family": "dipole layers between amorphous silica and largely crystalline hafnia", "design": {"dopant": "Dy", "codopant": "Sr", "share": 25}, "added_cations_1e14_per_cm2": {"Dy": 5.44, "Sr": 1.81}, "method": "Learned potentials made this structure. NEP89 quenched the two films, and PET-MAD relaxed them, and then, with every mass set to 25 u, melted the middle of the stack at 5000 K, held it at 3200 K for 4.5 ps, cooled it to 1400 K in 9 ps and then to 100 K, and relaxed it. r²SCAN in our DFT code at 500 eV (PAW, Γ point, dipole correction) then relaxed it for up to 12 steps, towards 0.12 eV/Å. Atoms tagged 0 stayed where the potentials put them, and those tagged 2 moved as one body. The undoped stacks' and crystalline oxides' values were calculated beforehand in our DFT code, with the same PAW files. A threshold shift is the vacuum step of a blank, which is the same stack with a layer of HfO₂, less this stack's. The learned potential is poor for open 4f shells, so it melted Y in place of Dy, and only the DFT relaxation tells the two apart. There Dy is trivalent, with its 4f electrons held in the core, so their levels are left out of the gap.", "check_against_measurements": "This method missed its check: for six elements, differences between mean shifts were 0.32 V off, where 0.25 was allowed and predicting no change gives 0.44. That supports a large change's direction, and not its size. The other quantities are unchecked. Measured with Dy alone, in other stacks: about −0.25 V from a 1 nm cap, of which an unknown share reached the interface (Van Elshocht et al., Journal of Vacuum Science and Technology B 27, 209, 2009). Measured with Sr alone, in other stacks: the most negative of five caps of unknown dose (Kirsch et al., Applied Physics Letters, 2008), whose shifts were 0.25 to 0.6 V in size (Sivasubramani et al., VLSI Symposium 2007).", "limits": "There is no silicon channel, gate metal or fixed charge, and the layer was put at the interface by hand. The potentials have no explicit long-range electrostatics. PET-MAD's energies favour large dipoles more than r²SCAN's do, so it probably exaggerates differences between layers. The slab's free faces can set its gap. The melt's height is fixed by an assumed volume for each oxide, which the added thickness mostly repeats.", "note": "This is one small glass. Its step scatters from glass to glass by 0.6 to 1.2 V, depending on the layer, so only the mean of many is a prediction. A state's shares are as our DFT code divides it among the atoms, and another division would give other shares.", "caution": "Some of these results are doubtful; see the notes after them.", "zero_of_the_shifts": "The blank only adds HfO₂ to HfO₂, which should shift nothing, yet its vacuum step lies 0.26 ± 0.05 V from that of the stack with no layer, for an unknown cause. So the zero of these shifts is unsure by about that much, and those from the blank were mostly more negative than the measured ones.", "threshold_shift_of_all_cells_V": {"mean": -0.654, "standard_error": 0.077, "cells": 128, "mean_from_the_stack_with_no_layer": -0.39}, "r2SCAN": {"vacuum_step_hafnia_less_silica_eV": -0.679, "slab_gap_eV": 4.169, "highest_filled_state_shares": {"O": 0.95, "Si": 0.0, "Hf": 0.04, "Dy": 0.0, "Sr": 0.0}, "lowest_empty_state_shares": {"O": 0.63, "Si": 0.09, "Hf": 0.02, "Dy": 0.19, "Sr": 0.06}, "threshold_shift_V": -0.914, "largest_force_left_eV_per_angstrom": 0.037, "dopants": {"Dy": {"effective_coordination_number": 4.79, "oxygen_bond_angstrom": 2.215, "share_of_its_oxygens_on_Si": 0.43, "share_of_its_oxygens_on_Hf": 0.52}, "Sr": {"effective_coordination_number": 3.82, "oxygen_bond_angstrom": 2.46, "share_of_its_oxygens_on_Si": 0.38, "share_of_its_oxygens_on_Hf": 0.5}}, "Si_O_Si_bridges": 43, "oxygens_on_one_Si": 10, "O_O_bonds": 0}, "structure_from_the_learned_potentials": {"cell_angstrom": [10.5, 10.5, 29.0], "elements": "O O O Si O Si O Si O O O Si Si O Si O Si O O Si O O O Si Si O O O Si Si O Si O Si O Si O Si O Si O O Si O Si O O O O Si O O O O O O O O O O Si O Si O Si O O O O O Si O O O O O Hf O Hf Hf Hf Hf O O O O Hf O O Hf O O Hf O O Hf O O Hf O O O Hf O O O O Hf O Hf Hf O O O Hf O Hf O Hf O Hf O O Hf O O O O O O O O O O Hf Hf O Hf O Hf O O Hf O Dy O O Dy Dy O O O Dy Dy O O O Sr O O Sr Dy O", "tags": "0001011001011100000101101101110001101010100110110100101011000011010100011111211122112121222222122211211121212212221112121112222121121121221221121111111111111111111", "positions_angstrom": [[5.747, 2.725, 7.562], [1.735, 3.892, 5.594], [0.318, 4.396, 7.74], [6.304, 3.022, 9.024], [6.294, 5.914, 7.423], [3.665, 3.642, 10.665], [2.535, 4.116, 9.543], [0.259, 4.372, 6.113], [9.318, 0.576, 5.332], [9.554, 4.564, 12.836], [5.131, 6.697, 5.327], [0.089, 7.82, 11.904], [1.113, 4.788, 9.146], [1.795, 3.639, 16.116], [8.843, 1.992, 5.992], [10.344, 5.91, 5.71], [7.461, 5.685, 8.525], [9.013, 8.357, 5.972], [1.593, 8.544, 7.696], [7.598, 6.662, 11.436], [6.5, 4.325, 5.372], [3.861, 4.749, 11.85], [0.372, 8.828, 13.117], [5.953, 2.95, 5.974], [1.58, 7.942, 9.215], [7.266, 5.196, 12.07], [3.918, 0.04, 8.559], [0.176, 4.538, 10.464], [0.46, 4.809, 12.072], [4.288, 8.978, 8.891], [9.634, 3.344, 5.502], [9.035, 6.769, 6.174], [1.346, 0.962, 8.365], [0.39, 2.826, 16.331], [6.936, 1.648, 9.574], [6.416, 5.857, 5.793], [0.564, 8.39, 10.406], [2.049, 9.017, 6.214], [2.905, 10.278, 14.716], [10.226, 0.905, 8.395], [7.278, 6.538, 9.859], [4.352, 7.884, 7.666], [3.193, 3.701, 6.322], [1.453, 6.368, 9.013], [8.101, 3.861, 12.644], [0.735, 9.336, 5.356], [3.073, 8.352, 9.846], [8.222, 2.544, 11.637], [9.304, 1.963, 7.561], [6.203, 9.358, 11.292], [8.743, 6.346, 7.747], [9.842, 10.011, 7.669], [1.497, 3.938, 12.897], [4.4, 3.028, 5.409], [9.051, 7.286, 11.742], [3.531, 5.275, 6.803], [5.123, 3.633, 9.903], [10.478, 1.514, 15.496], [7.236, 1.981, 5.657], [2.794, 10.474, 6.321], [9.833, 9.723, 6.068], [7.792, 6.409, 5.219], [8.104, 1.265, 10.624], [7.502, 10.36, 11.284], [3.943, 6.858, 6.429], [9.553, 0.972, 9.903], [7.516, 4.09, 8.842], [0.946, 6.413, 12.171], [2.828, 7.73, 5.616], [3.059, 2.506, 7.444], [2.815, 0.906, 7.674], [5.638, 9.018, 9.775], [3.759, 2.472, 18.079], [1.868, 8.436, 16.368], [9.179, 5.445, 19.953], [4.012, 5.014, 18.004], [0.462, 5.574, 23.351], [5.818, 2.82, 16.499], [5.733, 3.867, 18.31], [0.457, 1.211, 19.654], [2.213, 8.238, 22.246], [7.461, 5.575, 23.351], [0.509, 10.332, 18.029], [0.369, 7.753, 18.274], [7.462, 6.827, 21.767], [3.711, 10.384, 18.034], [9.211, 8.238, 22.249], [5.714, 2.694, 19.985], [7.459, 4.103, 21.963], [5.708, 2.987, 22.253], [0.46, 9.353, 21.963], [9.21, 4.427, 23.778], [7.462, 0.322, 23.357], [7.459, 1.576, 21.775], [9.232, 0.153, 19.831], [0.461, 0.321, 23.357], [5.716, 9.675, 23.778], [2.211, 4.425, 23.781], [2.283, 3.966, 18.409], [2.162, 2.716, 20.071], [7.464, 9.356, 21.96], [7.538, 10.44, 17.964], [7.42, 6.596, 19.637], [3.656, 6.521, 14.324], [5.706, 1.619, 23.729], [5.685, 7.972, 20.063], [2.209, 6.867, 23.719], [0.467, 6.477, 19.749], [5.711, 6.87, 23.721], [3.96, 5.574, 23.349], [9.188, 4.006, 18.536], [3.958, 4.101, 21.961], [9.209, 9.673, 23.781], [9.213, 1.617, 23.729], [2.112, 9.099, 18.398], [9.132, 7.97, 20.091], [5.789, 9.242, 18.2], [2.208, 1.615, 23.732], [9.18, 9.142, 18.228], [5.708, 4.429, 23.775], [3.871, 1.213, 19.668], [5.711, 5.424, 19.836], [5.422, 9.761, 16.234], [2.209, 2.984, 22.256], [0.461, 6.826, 21.766], [3.961, 6.827, 21.766], [2.214, 9.672, 23.776], [7.399, 7.897, 18.085], [9.213, 6.868, 23.723], [2.151, 0.123, 19.974], [2.268, 7.93, 20.067], [0.461, 1.574, 21.774], [2.294, 5.425, 19.845], [5.684, 0.178, 19.687], [9.209, 2.986, 22.255], [4.05, 6.555, 19.581], [3.958, 1.575, 21.774], [5.714, 8.238, 22.247], [9.315, 2.709, 20.124], [3.963, 0.322, 23.356], [3.966, 9.354, 21.962], [7.744, 2.555, 18.138], [7.502, 1.222, 19.627], [0.461, 4.101, 21.964], [4.23, 1.233, 16.17], [0.474, 5.092, 18.146], [3.337, 2.175, 11.207], [0.613, 9.863, 15.174], [3.839, 8.293, 15.598], [9.528, 8.817, 16.234], [4.069, 2.303, 14.24], [6.532, 7.831, 11.911], [3.246, 4.312, 14.013], [3.541, 0.834, 12.825], [0.496, 2.528, 18.0], [9.52, 3.769, 16.349], [4.966, 9.816, 12.204], [0.106, 6.6, 16.162], [7.469, 5.061, 18.084], [4.083, 7.833, 17.938], [3.921, 7.096, 12.009], [7.805, 2.342, 15.856], [7.523, 3.319, 14.02]]}, "structure_after_r2SCAN": {"cell_angstrom": [10.5, 10.5, 29.0], "elements": "O O O Si O Si O Si O O O Si Si O Si O Si O O Si O O O Si Si O O O Si Si O Si O Si O Si O Si O Si O O Si O Si O O O O Si O O O O O O O O O O Si O Si O Si O O O O O Si O O O O O Hf O Hf Hf Hf Hf O O O O Hf O O Hf O O Hf O O Hf O O Hf O O O Hf O O O O Hf O Hf Hf O O O Hf O Hf O Hf O Hf O O Hf O O O O O O O O O O Hf Hf O Hf O Hf O O Hf O Dy O O Dy Dy O O O Dy Dy O O O Sr O O Sr Dy O", "tags": "0001011001011100000101101101110001101010100110110100101011000011010100011111211122112121222222122211211121212212221112121112222121121121221221121111111111111111111", "positions_angstrom": [[5.747, 2.725, 7.562], [1.735, 3.892, 5.594], [0.318, 4.396, 7.74], [6.327, 2.996, 9.012], [6.294, 5.914, 7.423], [3.619, 3.494, 10.526], [2.552, 4.127, 9.434], [0.259, 4.372, 6.113], [9.318, 0.576, 5.332], [9.482, 4.61, 12.762], [5.131, 6.697, 5.327], [0.082, 7.779, 11.782], [1.12, 4.785, 9.117], [1.682, 3.469, 15.679], [8.843, 1.992, 5.992], [10.344, 5.91, 5.71], [7.461, 5.685, 8.525], [9.013, 8.357, 5.972], [1.593, 8.544, 7.696], [7.577, 6.698, 11.38], [6.5, 4.325, 5.372], [3.784, 4.514, 11.769], [0.342, 8.816, 12.946], [5.953, 2.95, 5.974], [1.607, 7.927, 9.19], [7.202, 5.241, 11.993], [3.918, 0.04, 8.559], [0.155, 4.507, 10.397], [0.408, 4.776, 12.002], [4.301, 8.987, 8.882], [9.634, 3.344, 5.502], [9.035, 6.769, 6.174], [1.346, 0.962, 8.365], [0.255, 2.685, 15.859], [6.966, 1.603, 9.494], [6.416, 5.857, 5.793], [0.55, 8.392, 10.315], [2.049, 9.017, 6.214], [2.771, 10.15, 14.44], [10.226, 0.905, 8.395], [7.197, 6.571, 9.818], [4.352, 7.884, 7.666], [3.193, 3.701, 6.322], [1.482, 6.358, 8.995], [8.039, 3.889, 12.526], [0.735, 9.336, 5.356], [3.093, 8.341, 9.832], [8.24, 2.608, 11.492], [9.304, 1.963, 7.561], [6.188, 9.392, 11.272], [8.743, 6.346, 7.747], [9.842, 10.011, 7.669], [1.407, 3.86, 12.804], [4.4, 3.028, 5.409], [9.047, 7.266, 11.613], [3.531, 5.275, 6.803], [5.134, 3.572, 9.885], [10.302, 1.393, 15.021], [7.236, 1.981, 5.657], [2.794, 10.474, 6.321], [9.833, 9.723, 6.068], [7.792, 6.409, 5.219], [8.109, 1.266, 10.583], [7.487, 10.399, 11.294], [3.943, 6.858, 6.429], [9.569, 0.942, 9.901], [7.516, 4.09, 8.842], [0.905, 6.371, 12.087], [2.828, 7.73, 5.616], [3.059, 2.506, 7.444], [2.815, 0.906, 7.674], [5.667, 9.027, 9.739], [3.653, 2.254, 17.599], [1.755, 8.183, 15.929], [9.074, 5.234, 19.476], [3.9, 4.801, 17.476], [0.351, 5.332, 22.841], [5.723, 2.591, 16.043], [5.631, 3.658, 17.822], [0.347, 0.998, 19.144], [2.102, 7.996, 21.736], [7.35, 5.333, 22.841], [0.424, 10.148, 17.454], [0.244, 7.571, 17.809], [7.351, 6.585, 21.258], [3.612, 10.149, 17.562], [9.1, 7.996, 21.739], [5.612, 2.467, 19.485], [7.348, 3.861, 21.453], [5.597, 2.745, 21.743], [0.349, 9.111, 21.454], [9.099, 4.185, 23.268], [7.352, 0.08, 22.847], [7.348, 1.334, 21.266], [9.139, -0.07, 19.314], [0.35, 0.079, 22.848], [5.605, 9.433, 23.269], [2.1, 4.183, 23.271], [2.18, 3.75, 17.926], [2.045, 2.476, 19.566], [7.353, 9.114, 21.45], [7.436, 10.267, 17.456], [7.307, 6.375, 19.141], [3.698, 6.36, 13.984], [5.595, 1.377, 23.22], [5.573, 7.743, 19.559], [2.098, 6.625, 23.209], [0.367, 6.259, 19.248], [5.6, 6.628, 23.211], [3.849, 5.332, 22.839], [9.082, 3.82, 18.064], [3.847, 3.859, 21.451], [9.098, 9.431, 23.272], [9.102, 1.375, 23.22], [2.003, 8.872, 17.921], [9.003, 7.746, 19.592], [5.692, 9.039, 17.719], [2.097, 1.373, 23.222], [9.05, 8.921, 17.754], [5.597, 4.187, 23.265], [3.752, 0.982, 19.176], [5.59, 5.196, 19.34], [5.358, 9.585, 15.768], [2.098, 2.742, 21.746], [0.35, 6.584, 21.256], [3.85, 6.585, 21.256], [2.102, 9.43, 23.266], [7.291, 7.698, 17.598], [9.102, 6.626, 23.213], [2.018, -0.114, 19.471], [2.168, 7.688, 19.563], [0.35, 1.332, 21.264], [2.199, 5.193, 19.353], [5.584, -0.035, 19.194], [9.098, 2.744, 21.745], [3.944, 6.331, 19.074], [3.847, 1.333, 21.264], [5.603, 7.996, 21.737], [9.21, 2.48, 19.621], [3.852, 0.08, 22.847], [3.855, 9.112, 21.453], [7.636, 2.374, 17.669], [7.397, 1.014, 19.136], [0.35, 3.859, 21.454], [4.163, 1.004, 15.74], [0.371, 4.899, 17.661], [3.202, 1.998, 10.847], [0.513, 9.763, 14.952], [3.738, 8.153, 15.182], [9.377, 8.596, 15.78], [3.921, 2.107, 13.838], [6.552, 7.877, 11.888], [3.21, 4.162, 13.892], [3.265, 0.664, 12.508], [0.374, 2.336, 17.506], [9.388, 3.609, 15.897], [4.915, 9.826, 12.124], [-0.037, 6.431, 15.64], [7.36, 4.867, 17.608], [3.989, 7.627, 17.44], [4.114, 6.804, 11.746], [7.727, 2.054, 15.475], [7.368, 3.288, 13.813]]}, "notes_on_the_results": {"known_limit": "Where our DFT code holds a lanthanide's 4f shell in the core, it uses pslibrary's PAW files with an added f projector. That projector was set by agreement with VASP, so a repeat in VASP isn't wholly independent. "}, "run_times": ["melt and quench of 2 cells with the learned potential PET-MAD, 64 runs (163 atoms): 3,008 to 5,317 s each on 4 vCPUs (AMD EPYC, Intel Xeon).", "r²SCAN relaxation in our DFT code, 128 runs (163 atoms): 132 to 800 s each on 16 vCPUs (AMD EPYC, Intel Xeon).", "HSE06 single point in our DFT code, 4 runs (163 atoms): 485 to 1,202 s each on 16 vCPUs (AMD EPYC, Intel Xeon)."]}